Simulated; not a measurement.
{"formula": "ZnAlCrO4", "space_group": "Imma", "property": "phonon spectrum", "method": {"name": "harmonic phonons by finite displacements in r²SCAN+U", "program": "The DFT code for the forces and phonopy 4.13 for the interpolation, with our own scripts for the force constants and sums", "known_error": "In our tests of r²SCAN on magnetic insulators, mostly with a U, the highest optical frequency at Γ, without any longitudinal shift, was typically 1% from the measured one and at worst 35% (17 crystals), and the entropy, which lacks the spins' part, up to 22% too low (4)."}, "notes": ["The force constants are from frozen waves at 5 distinct wavevectors, on a superlattice that is at least 11 Å across.", "The LO–TO splitting is from Born charges and ε∞ found by perturbation theory with PBEsol+U, on the crystal as relaxed in PBEsol+U, with a U of 2.8 eV on Cr, so the longitudinal modes and the highest frequency are less sure than the rest.", "The optical frequencies at Γ are without the shift of the longitudinal modes.", "The sums over the modes are given whether or not the crystal survives to each temperature, and leave out anharmonicity, thermal expansion and the spins' part.", "An instability between the calculated wavevectors could be missed, as could a weak one to a uniform strain.", "The Debye temperature is that of a Debye spectrum with the same mean frequency, and can lie far from the usual one, which rests on the sound waves.", "The dispersion's lines are in the reciprocal axes of the conventional cell, and run from Γ up to the wave that doubles the primitive cell. A point with * is interpolated, which is least sure for the lowest branches, and can make a real mode imaginary. At ζ = 0 the longitudinal modes have their shift for that direction.", "Wavevectors q are in the reciprocal axes of the conventional cell.", "The remaining notes are on the crystal's structure and ground state.", "In our tests on oxides, the gap in r²SCAN with a U missed measured ones by 0.5 eV on average, and was about as often too wide as too narrow.", "r²SCAN+U can choose the wrong magnetic order, or give one to a crystal that really has none."], "structure": {"cell": {"a": 5.763, "b": 5.816, "c": 8.246}, "sites": [["Zn", "4e", 0, 0.25, 0.6264], ["Al", "4c", 0.25, 0.25, 0.25], ["Cr", "4a", 0, 0, 0], ["O", "8h", 0, 0.0308, 0.241], ["O", "8i", 0.2325, 0.25, 0.0198]], "relaxed_in": "r²SCAN+U (U = 1 eV on Cr)", "starting_structure": "a calculated one, made by putting other elements into a structure from the Materials Project or the Crystallography Open Database and relaxing it with the learned potential PET-OMat"}, "values": {"has_imaginary_modes": false, "highest_frequency_cm-1": 754, "optical_frequencies_at_gamma_cm-1": [182, 185, 189, 192, 197, 206, 220, 226, 242, 326, 356, 360, 388, 411, 421, 438, 439, 449, 459, 467, 467, 473, 492, 504, 510, 516, 519, 527, 550, 560, 588, 615, 625, 632, 632, 637, 644, 707, 728], "highest_longitudinal_frequency_at_gamma_cm-1": 747, "frequencies_at_zone_boundary_cm-1": {"q = (1/2, 0, 1/2)": [112, 114, 143, 148, 169, 194, 204, 204, 210, 276, 288, 330, 333, 334, 355, 380, 414, 427, 430, 431, 445, 450, 452, 485, 495, 497, 504, 511, 512, 529, 548, 567, 584, 602, 603, 607, 613, 616, 685, 685, 727, 746], "q = (0, 1/2, 1/2)": [118, 118, 140, 145, 174, 201, 203, 207, 229, 264, 272, 277, 317, 334, 334, 382, 419, 424, 432, 434, 448, 449, 476, 481, 482, 500, 513, 524, 537, 537, 556, 563, 566, 603, 610, 614, 620, 624, 674, 698, 709, 754], "q = (1/2, 1/2, 0)": [140, 140, 158, 158, 184, 184, 198, 198, 271, 271, 286, 286, 333, 333, 349, 349, 419, 419, 447, 447, 452, 452, 464, 464, 506, 506, 509, 509, 520, 520, 578, 578, 597, 597, 614, 614, 621, 621, 684, 684, 703, 703], "q = (0, 0, 1)": [141, 145, 149, 163, 187, 187, 188, 214, 270, 277, 289, 303, 325, 339, 348, 363, 374, 388, 418, 452, 455, 456, 460, 490, 491, 493, 504, 510, 531, 547, 573, 588, 597, 598, 616, 618, 618, 630, 670, 687, 692, 724]}, "dispersion_cm-1": {"(ζ, 0, 0)": {"ζ = 0": [0, 0, 0, 182, 185, 189, 192, 197, 216, 220, 226, 242, 326, 356, 360, 388, 411, 421, 438, 439, 455, 459, 467, 473, 487, 492, 504, 510, 516, 527, 550, 560, 588, 603, 615, 625, 632, 632, 637, 707, 728, 736], "ζ = 1/2*": [100, 133, 155, 165, 167, 186, 194, 235, 237, 238, 248, 318, 340, 346, 355, 408, 410, 425, 428, 434, 447, 455, 456, 456, 493, 499, 506, 511, 522, 526, 552, 564, 588, 598, 602, 606, 617, 639, 668, 692, 722, 733], "ζ = 1": [141, 145, 149, 163, 187, 187, 188, 214, 270, 277, 289, 303, 325, 339, 348, 363, 374, 388, 418, 452, 455, 456, 460, 490, 491, 493, 504, 510, 531, 547, 573, 588, 597, 598, 616, 618, 618, 630, 670, 687, 692, 724]}, "(0, ζ, 0)": {"ζ = 0": [0, 0, 0, 182, 185, 189, 197, 201, 206, 221, 226, 241, 326, 356, 360, 388, 411, 421, 439, 446, 449, 467, 467, 473, 473, 492, 504, 516, 519, 527, 550, 560, 575, 588, 625, 632, 632, 637, 644, 707, 728, 739], "ζ = 1/2*": [115, 135, 158, 163, 168, 189, 211, 231, 241, 242, 246, 269, 269, 351, 373, 402, 407, 416, 427, 430, 446, 453, 471, 487, 487, 505, 513, 517, 523, 543, 556, 562, 578, 590, 617, 618, 619, 633, 687, 699, 709, 728], "ζ = 1": [141, 145, 149, 163, 187, 187, 188, 214, 270, 277, 289, 303, 325, 339, 348, 363, 374, 388, 418, 452, 455, 456, 460, 490, 491, 493, 504, 510, 531, 547, 573, 588, 597, 598, 616, 618, 618, 630, 670, 687, 692, 724]}, "(0, 0, ζ)": {"ζ = 0": [0, 0, 0, 182, 185, 189, 192, 205, 206, 220, 226, 241, 327, 356, 360, 388, 411, 430, 438, 439, 449, 459, 467, 467, 473, 492, 510, 516, 519, 527, 550, 559, 579, 596, 615, 625, 632, 637, 644, 707, 728, 747], "ζ = 1/2*": [88, 91, 146, 164, 172, 180, 199, 219, 221, 245, 246, 253, 332, 340, 377, 390, 401, 410, 428, 434, 456, 460, 463, 479, 482, 501, 513, 513, 528, 542, 551, 555, 579, 597, 600, 616, 637, 640, 663, 696, 726, 731], "ζ = 1": [141, 145, 149, 163, 187, 187, 188, 214, 270, 277, 289, 303, 325, 339, 348, 363, 374, 388, 418, 452, 455, 456, 460, 490, 491, 493, 504, 510, 531, 547, 573, 588, 597, 598, 616, 618, 618, 630, 670, 687, 692, 724]}}, "density_of_states": {"bin_width_cm-1": 40, "percent_of_modes": [0, 0, 2, 6, 7, 6, 6, 3, 5, 4, 9, 8, 12, 6, 7, 10, 2, 5, 3]}, "mean_frequency_cm-1": 428, "mean_frequency_by_element_cm-1": {"Zn": 196, "Al": 418, "Cr": 337, "O": 511}, "debye_temperature_of_the_mean_frequency_K": 821, "widest_gap_cm-1": 0, "zero_point_energy_meV_per_atom": 79.6, "vibrational_free_energy_meV_per_atom": {"50 K": 80, "100 K": 79, "200 K": 74, "298 K": 62, "600 K": -6, "1000 K": -150}, "vibrational_entropy_J_per_K_mol_atoms": {"50 K": 0.4, "100 K": 2.3, "200 K": 8.1, "298 K": 14.1, "600 K": 28.3, "1000 K": 40.3}, "isochoric_heat_capacity_J_per_K_mol_atoms": {"50 K": 1.2, "100 K": 4.8, "200 K": 12.5, "298 K": 17.4, "600 K": 22.6, "1000 K": 24.1}, "isochoric_specific_heat_at_298_K_J_per_g_K": 0.585, "mean_on_site_force_constant_N_per_m": {"Zn": 181, "Al": 310, "Cr": 415, "O": 264}, "rms_displacement_along_one_axis_at_298_K_Å": {"Zn": 0.067, "Al": 0.059, "Cr": 0.054, "O": 0.063}, "rms_displacement_along_one_axis_at_0_K_Å": {"Zn": 0.039, "Al": 0.042, "Cr": 0.035, "O": 0.049}, "rms_displacement_by_axis_at_298_K_Å": {"Zn": {"a": 0.067, "b": 0.067, "c": 0.066}, "Al": {"a": 0.056, "b": 0.062, "c": 0.058}, "Cr": {"a": 0.055, "b": 0.053, "c": 0.053}, "O": {"a": 0.063, "b": 0.064, "c": 0.062}}}, "ground_state": {"method": "r²SCAN+U", "program": "dft", "energy_above_hull_meV_per_atom": 2, "magnetic_order": "antiferromagnetic"}, "notes_on_the_results": {"notes": ["The zone's boundary is listed only where a wave doubles the cell. The softest mode there has 35% of its kinetic energy on Zn, 31% on Cr and 26% on O, and moves the atoms mostly along b.", "The spectrum has no gap wider than 6 cm⁻¹.", "The forces are those of its calculated antiferromagnetic order at 0 K."]}, "run_times": {"this_property": ["r²SCAN+U single point (28 atoms, 32 k-points, spin-polarised): 24 s on 4 vCPUs (AMD EPYC).", "r²SCAN+U single point, 64 runs (spin-polarised): from 9 s (28 atoms, 32 k-points) to 34 s (56 atoms, 16 k-points) on 16 vCPUs, summing to 19 min.", "PBEsol+U single point (28 atoms, 36 k-points, spin-polarised): 13 s on 4 vCPUs (AMD EPYC).", "PBEsol+U single point (28 atoms, 150 k-points, spin-polarised): 12 s on 16 vCPUs (AMD EPYC).", "PBEsol+U relaxation (28 atoms, 36 k-points, spin-polarised, 5 steps): 11 s on 16 vCPUs (AMD EPYC).", "PBEsol+U single point with band energies, 2 runs (28 atoms, 150 k-points, spin-polarised): 15 s (bands at 26 k-points) and 22 s (bands at 72 k-points) on 16 vCPUs (AMD EPYC).", "PBEsol+U DFPT permittivity and Born charges with their ground state (28 atoms, 36 k-points, further k-points of its own for the field's response, spin-polarised): 30 s on 16 vCPUs (AMD EPYC).", "phonopy, phonon spectrum and thermal properties from given force constants (14 atoms): 6 s on 4 vCPUs (AMD EPYC).", "phonopy, phonon density of states from given force constants (14 atoms): 4 s on 4 vCPUs (AMD EPYC).", "phonopy, phonon dispersion from given force constants (14 atoms): 2 s on 4 vCPUs (AMD EPYC).", "Together these used 5.6 vCPU-hours."]}}